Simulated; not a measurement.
{"formula": "LuFe2", "space_group": "P6_3/mmc", "property": "Bader charges", "method": {"name": "r²SCAN, with Bader's analysis of the density", "program": "our DFT code", "known_error": "In our tests on over 100 crystals, our DFT code's and VASP's mean charges of an element differed by 0.01 e in the median, and by about 0.3 e at most, in perchlorates, where our DFT code's match a calculation with all the electrons."}, "notes": ["A Bader charge is not an oxidation state: in a salt it's usually smaller, and in an alloy it also counts how the atoms share the space.", "Our own script averages the atoms' charges, and gives any maximum of the density on a bond between two like atoms of a non-metal or metalloid to those atoms.", "Electrons between the atoms, as in an electride, count as an atom's unless the density has a maximum there.", "The remaining notes are on the crystal's structure and ground state.", "r²SCAN puts the magnetic metals Cr, Fe and Co too low in energy beside many of their compounds, so one that has been made can seem unstable, most of all where that element is among its competing phases.", "r²SCAN can give a metal moments that are too large, or that the real one lacks, and can choose the wrong order."], "caution": "The crystal's structure or ground state is in some doubt; see the notes after the results.", "values": {"mean_charges_e": {"Lu": 1.35, "Fe": -0.67}, "mean_basin_volumes_Å3": {"Lu": 14.7, "Fe": 16.3}}, "structure": {"cell": {"a": 5.119, "c": 8.338}, "sites": [["Lu", "4f", "1/3", "2/3", 0.0631], ["Fe", "2a", 0, 0, 0], ["Fe", "6h", 0.8359, 0.6718, 0.25]], "relaxed_in": "r²SCAN", "starting_structure": "a calculated one from the Materials Project"}, "ground_state": {"method": "r²SCAN", "program": "our DFT code", "energy_above_hull_meV_per_atom": 20, "magnetic_order": "ferromagnetic"}, "notes_on_the_results": {"notes": ["The remaining notes are on the crystal's structure and ground state.", "Another structure of this formula, one from the Materials Project in space group Fd-3m, lies 15 meV per atom below the crystal."]}, "run_times": {"this_property": ["Our DFT code, r²SCAN single point with Bader charges (12 atoms, 600 k-points, spin-polarised): 44 s on 16 vCPUs (AMD EPYC)."]}}